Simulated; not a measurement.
{"material": "amorphous Al₀.₈La₀.₂O₁.₀₉N₀.₂₇ on 4H-SiC", "family": "amorphous insulators on GaN and silicon carbide", "design": {"channel": "4H-SiC", "host": "Al", "guest": "La", "share": 0.2, "nitrogen": 0.2}, "what": "one periodic stack of amorphous Al₀.₈La₀.₂O₁.₀₉N₀.₂₇ and 4H-SiC(0001), with two interfaces", "formula": "Al38La9C120H24N15O60Si120", "method": "Quenched from the melt with the learned potential PET-MAD, and partly relaxed in r²SCAN with the channel's inner planes held. The barriers use this stack's line-up, HSE06 edges for the channel, and dielectric-dependent PBE0 edges for the vibrating glass. The channel is two mirrored halves, whose backs are capped with hydrogen and face each other across a gap.", "check_against_measurements": {"summary": "Barriers for holes were compared with 18 photoemission values from three groups, mostly of simple oxides on GaN. A change of insulator within one group's values was 0.63 eV off, against 1.03 eV for predicting no change, but among the metal oxides alone it was hardly better than predicting no change. Barriers for electrons failed the same check (1.6 eV off, no better than no change), and oxynitrides, the interface's own dipole and the other properties are unchecked.", "properties": {"barrier for holes": {"bar": "missed, with an error in a change of 0.63 eV, where 0.5 was allowed and predicting no change gives 1.03", "least_change_taken_as_resolved": "0.65 eV"}}, "failed": {"barrier for electrons": "an error in a change of 1.63 eV, against a bar of 0.50 and 1.60 for predicting no change"}}, "known_limit": "Against 12 measured cases on GaN and SiC, ten of this method's conduction edges were within about 0.8 eV, as often high as low. MgO's was about 3 eV too low, and that of an oxide of Al and Ti 1.5 eV too high. So a change in the barrier for electrons between insulators was no better than predicting none.", "caveats": ["By our own rule, a cell is partly crystallised if its cations' strongest Bragg peak is over half a perfect crystal's. Glassy ones have 0.15 to 0.4 of it, and some lie between.", "The hybrid's gaps of these glasses can miss those of real films by about 2 eV either way. Silica's is 9.9 eV against a measured 8.9 (Afanas'ev and Stesmans, 2000), and MgO's barriers on GaN are 2.3 eV for holes and 0.1 for electrons, against a measured 1.2 and 2.8 (Supardan and colleagues, 2019)."], "against_photoemission": "This very pair wasn't compared. In the check's Al₂O₃ on 4H-SiC, the insulator's conduction edge over the channel's valence edge is 0.82 eV below one group's measured value, and the barrier for holes is 0.71 eV above one group's measured value. Nitrogen moves the valence edge, and this design may miss by another amount.", "quench_ps": 13.8, "partly_crystallised": false, "strongest_bragg_peak_of_the_cations": 0.191, "barriers_ev": {"electrons": 0.882, "holes": 1.274}, "r2scan_gap_at_one_k_point_ev": 2.438, "largest_force_left_ev_angstrom": 0.104, "structure_from_learned_potential": {"lattice_angstrom": [[9.228, 5.328, 0.0], [-9.228, 5.328, 0.0], [0.0, 0.0, 45.771]], "sites_fractional": [["Si", 0.0042, 0.5102, 0.5986], ["Si", 0.1746, 0.8418, 0.5998], ["Si", 0.0058, 0.0074, 0.5976], ["Si", 0.1727, 0.3434, 0.6005], ["Si", 0.3375, 0.674, 0.6004], ["Si", 0.3415, 0.1797, 0.5978], ["Si", 0.5049, 0.5091, 0.5995], ["Si", 0.6704, 0.841, 0.5985], ["Si", 0.5059, 0.0092, 0.5981], ["Si", 0.6737, 0.3415, 0.5979], ["Si", 0.8359, 0.6727, 0.5996], ["Si", 0.8436, 0.1799, 0.5989], ["C", 0.173, 0.6754, 0.5857], ["C", 0.339, 0.0097, 0.5852], ["C", 0.1725, 0.1761, 0.5856], ["C", 0.3381, 0.5073, 0.5858], ["C", 0.5032, 0.8404, 0.5856], ["C", 0.5058, 0.3432, 0.5847], ["C", 0.6696, 0.6734, 0.5852], ["C", 0.8377, 0.0083, 0.5856], ["C", 0.6734, 0.1732, 0.5851], ["C", 0.8376, 0.5078, 0.5847], ["C", 0.0053, 0.8386, 0.5851], ["C", 0.0075, 0.3428, 0.5848], ["Si", 0.1677, 0.6681, 0.5442], ["Si", 0.3338, 0.0013, 0.5437], ["Si", 0.1678, 0.1686, 0.5438], ["Si", 0.3339, 0.5011, 0.5442], ["Si", 0.5, 0.834, 0.544], ["Si", 0.5008, 0.3353, 0.5435], ["Si", 0.6668, 0.6674, 0.5439], ["Si", 0.8338, 0.0012, 0.5438], ["Si", 0.668, 0.1676, 0.5437], ["Si", 0.8341, 0.5015, 0.5437], ["Si", 0.0008, 0.8335, 0.544], ["Si", 0.0015, 0.3349, 0.5438], ["C", 0.1667, 0.5, 0.5301], ["C", 0.3333, 0.8333, 0.5301], ["C", 0.1667, 1.0, 0.5301], ["C", 0.3333, 0.3333, 0.5301], ["C", 0.5, 0.6667, 0.5301], ["C", 0.5, 0.1667, 0.5301], ["C", 0.6667, 0.5, 0.5301], ["C", 0.8333, 0.8333, 0.5301], ["C", 0.6667, 1.0, 0.5301], ["C", 0.8333, 0.3333, 0.5301], ["C", 0.0, 0.6667, 0.5301], ["C", 0.0, 0.1667, 0.5301], ["Si", 0.1667, 0.5, 0.4887], ["Si", 0.3333, 0.8333, 0.4887], ["Si", 0.1667, 1.0, 0.4887], ["Si", 0.3333, 0.3333, 0.4887], ["Si", 0.5, 0.6667, 0.4887], ["Si", 0.5, 0.1667, 0.4887], ["Si", 0.6667, 0.5, 0.4887], ["Si", 0.8333, 0.8333, 0.4887], ["Si", 0.6667, 1.0, 0.4887], ["Si", 0.8333, 0.3333, 0.4887], ["Si", 0.0, 0.6667, 0.4887], ["Si", 0.0, 0.1667, 0.4887], ["C", 0.1667, 0.6667, 0.4749], ["C", 0.3333, 0.0, 0.4749], ["C", 0.1667, 0.1667, 0.4749], ["C", 0.3333, 0.5, 0.4749], ["C", 0.5, 0.8333, 0.4749], ["C", 0.5, 0.3333, 0.4749], ["C", 0.6667, 0.6667, 0.4749], ["C", 0.8333, 0.0, 0.4749], ["C", 0.6667, 0.1667, 0.4749], ["C", 0.8333, 0.5, 0.4749], ["C", 0.0, 0.8333, 0.4749], ["C", 0.0, 0.3333, 0.4749], ["Si", 0.1667, 0.6667, 0.4337], ["Si", 0.3333, 0.0, 0.4337], ["Si", 0.1667, 0.1667, 0.4337], ["Si", 0.3333, 0.5, 0.4337], ["Si", 0.5, 0.8333, 0.4337], ["Si", 0.5, 0.3333, 0.4337], ["Si", 0.6667, 0.6667, 0.4337], ["Si", 0.8333, 0.0, 0.4337], ["Si", 0.6667, 0.1667, 0.4337], ["Si", 0.8333, 0.5, 0.4337], ["Si", 0.0, 0.8333, 0.4337], ["Si", 0.0, 0.3333, 0.4337], ["C", 1.0, 0.5, 0.4201], ["C", 0.1667, 0.8333, 0.4201], ["C", 0.0, 0.0, 0.4201], ["C", 0.1667, 0.3333, 0.4201], ["C", 0.3333, 0.6667, 0.4201], ["C", 0.3333, 0.1667, 0.4201], ["C", 0.5, 0.5, 0.4201], ["C", 0.6667, 0.8333, 0.4201], ["C", 0.5, 1.0, 0.4201], ["C", 0.6667, 0.3333, 0.4201], ["C", 0.8333, 0.6667, 0.4201], ["C", 0.8333, 0.1667, 0.4201], ["Si", 1.0, 0.5, 0.3787], ["Si", 0.1667, 0.8333, 0.3787], ["Si", 0.0, 0.0, 0.3787], ["Si", 0.1667, 0.3333, 0.3787], ["Si", 0.3333, 0.6667, 0.3787], ["Si", 0.3333, 0.1667, 0.3787], ["Si", 0.5, 0.5, 0.3787], ["Si", 0.6667, 0.8333, 0.3787], ["Si", 0.5, 1.0, 0.3787], ["Si", 0.6667, 0.3333, 0.3787], ["Si", 0.8333, 0.6667, 0.3787], ["Si", 0.8333, 0.1667, 0.3787], ["C", 0.1667, 0.6667, 0.3649], ["C", 0.3333, 0.0, 0.3649], ["C", 0.1667, 0.1667, 0.3649], ["C", 0.3333, 0.5, 0.3649], ["C", 0.5, 0.8333, 0.3649], ["C", 0.5, 0.3333, 0.3649], ["C", 0.6667, 0.6667, 0.3649], ["C", 0.8333, 0.0, 0.3649], ["C", 0.6667, 0.1667, 0.3649], ["C", 0.8333, 0.5, 0.3649], ["C", 0.0, 0.8333, 0.3649], ["C", 0.0, 0.3333, 0.3649], ["H", 0.1667, 0.6667, 0.3415], ["H", 0.3333, 0.0, 0.3415], ["H", 0.1667, 0.1667, 0.3415], ["H", 0.3333, 0.5, 0.3415], ["H", 0.5, 0.8333, 0.3415], ["H", 0.5, 0.3333, 0.3415], ["H", 0.6667, 0.6667, 0.3415], ["H", 0.8333, 0.0, 0.3415], ["H", 0.6667, 0.1667, 0.3415], ["H", 0.8333, 0.5, 0.3415], ["H", 0.0, 0.8333, 0.3415], ["H", 0.0, 0.3333, 0.3415], ["Si", 0.9963, 0.4976, 0.0018], ["Si", 0.1619, 0.8309, 0.0006], ["Si", 0.9931, 0.9909, 0.999], ["Si", 0.1659, 0.3301, 0.9997], ["Si", 0.3242, 0.6614, 0.9989], ["Si", 0.3283, 0.1629, 0.9985], ["Si", 0.4983, 0.5019, 0.9988], ["Si", 0.6637, 0.8307, 0.0026], ["Si", 0.4946, 0.9955, 0.9991], ["Si", 0.6609, 0.3271, 0.001], ["Si", 0.8288, 0.6619, 0.9993], ["Si", 0.8306, 0.1648, 0.9994], ["C", 0.1629, 0.6635, 0.0141], ["C", 0.3314, 0.9998, 0.0134], ["C", 0.1615, 0.1617, 0.0121], ["C", 0.3295, 0.4976, 0.013], ["C", 0.4925, 0.8284, 0.0134], ["C", 0.4948, 0.3315, 0.0124], ["C", 0.6641, 0.6632, 0.0142], ["C", 0.8321, 0.9992, 0.0137], ["C", 0.6623, 0.1611, 0.0133], ["C", 0.8287, 0.495, 0.0141], ["C", 0.9949, 0.8292, 0.0142], ["C", 0.9997, 0.3312, 0.0132], ["Si", 0.1665, 0.6662, 0.0553], ["Si", 0.3334, 0.0006, 0.0547], ["Si", 0.1657, 0.1656, 0.0545], ["Si", 0.3327, 0.5, 0.0548], ["Si", 0.4978, 0.8322, 0.0549], ["Si", 0.4989, 0.3331, 0.0545], ["Si", 0.6664, 0.6657, 0.0551], ["Si", 0.8337, 0.0, 0.055], ["Si", 0.6656, 0.1652, 0.0549], ["Si", 0.8327, 0.4996, 0.0552], ["Si", 0.9988, 0.8327, 0.055], ["Si", 0.0003, 0.3329, 0.055], ["C", 0.1667, 0.5, 0.0686], ["C", 0.3333, 0.8333, 0.0686], ["C", 0.1667, 1.0, 0.0686], ["C", 0.3333, 0.3333, 0.0686], ["C", 0.5, 0.6667, 0.0686], ["C", 0.5, 0.1667, 0.0686], ["C", 0.6667, 0.5, 0.0686], ["C", 0.8333, 0.8333, 0.0686], ["C", 0.6667, 1.0, 0.0686], ["C", 0.8333, 0.3333, 0.0686], ["C", 0.0, 0.6667, 0.0686], ["C", 0.0, 0.1667, 0.0686], ["Si", 0.1667, 0.5, 0.11], ["Si", 0.3333, 0.8333, 0.11], ["Si", 0.1667, 1.0, 0.11], ["Si", 0.3333, 0.3333, 0.11], ["Si", 0.5, 0.6667, 0.11], ["Si", 0.5, 0.1667, 0.11], ["Si", 0.6667, 0.5, 0.11], ["Si", 0.8333, 0.8333, 0.11], ["Si", 0.6667, 1.0, 0.11], ["Si", 0.8333, 0.3333, 0.11], ["Si", 0.0, 0.6667, 0.11], ["Si", 0.0, 0.1667, 0.11], ["C", 0.1667, 0.6667, 0.1238], ["C", 0.3333, 0.0, 0.1238], ["C", 0.1667, 0.1667, 0.1238], ["C", 0.3333, 0.5, 0.1238], ["C", 0.5, 0.8333, 0.1238], ["C", 0.5, 0.3333, 0.1238], ["C", 0.6667, 0.6667, 0.1238], ["C", 0.8333, 0.0, 0.1238], ["C", 0.6667, 0.1667, 0.1238], ["C", 0.8333, 0.5, 0.1238], ["C", 0.0, 0.8333, 0.1238], ["C", 0.0, 0.3333, 0.1238], ["Si", 0.1667, 0.6667, 0.165], ["Si", 0.3333, 0.0, 0.165], ["Si", 0.1667, 0.1667, 0.165], ["Si", 0.3333, 0.5, 0.165], ["Si", 0.5, 0.8333, 0.165], ["Si", 0.5, 0.3333, 0.165], ["Si", 0.6667, 0.6667, 0.165], ["Si", 0.8333, 0.0, 0.165], ["Si", 0.6667, 0.1667, 0.165], ["Si", 0.8333, 0.5, 0.165], ["Si", 0.0, 0.8333, 0.165], ["Si", 0.0, 0.3333, 0.165], ["C", 1.0, 0.5, 0.1787], ["C", 0.1667, 0.8333, 0.1787], ["C", 0.0, 0.0, 0.1787], ["C", 0.1667, 0.3333, 0.1787], ["C", 0.3333, 0.6667, 0.1787], ["C", 0.3333, 0.1667, 0.1787], ["C", 0.5, 0.5, 0.1787], ["C", 0.6667, 0.8333, 0.1787], ["C", 0.5, 1.0, 0.1787], ["C", 0.6667, 0.3333, 0.1787], ["C", 0.8333, 0.6667, 0.1787], ["C", 0.8333, 0.1667, 0.1787], ["Si", 1.0, 0.5, 0.22], ["Si", 0.1667, 0.8333, 0.22], ["Si", 0.0, 0.0, 0.22], ["Si", 0.1667, 0.3333, 0.22], ["Si", 0.3333, 0.6667, 0.22], ["Si", 0.3333, 0.1667, 0.22], ["Si", 0.5, 0.5, 0.22], ["Si", 0.6667, 0.8333, 0.22], ["Si", 0.5, 1.0, 0.22], ["Si", 0.6667, 0.3333, 0.22], ["Si", 0.8333, 0.6667, 0.22], ["Si", 0.8333, 0.1667, 0.22], ["C", 0.1667, 0.6667, 0.2338], ["C", 0.3333, 0.0, 0.2338], ["C", 0.1667, 0.1667, 0.2338], ["C", 0.3333, 0.5, 0.2338], ["C", 0.5, 0.8333, 0.2338], ["C", 0.5, 0.3333, 0.2338], ["C", 0.6667, 0.6667, 0.2338], ["C", 0.8333, 0.0, 0.2338], ["C", 0.6667, 0.1667, 0.2338], ["C", 0.8333, 0.5, 0.2338], ["C", 0.0, 0.8333, 0.2338], ["C", 0.0, 0.3333, 0.2338], ["H", 0.1667, 0.6667, 0.2572], ["H", 0.3333, 0.0, 0.2572], ["H", 0.1667, 0.1667, 0.2572], ["H", 0.3333, 0.5, 0.2572], ["H", 0.5, 0.8333, 0.2572], ["H", 0.5, 0.3333, 0.2572], ["H", 0.6667, 0.6667, 0.2572], ["H", 0.8333, 0.0, 0.2572], ["H", 0.6667, 0.1667, 0.2572], ["H", 0.8333, 0.5, 0.2572], ["H", 0.0, 0.8333, 0.2572], ["H", 0.0, 0.3333, 0.2572], ["N", 0.1836, 0.8621, 0.6379], ["Al", 0.5117, 0.7046, 0.7084], ["O", 0.5151, 0.5892, 0.8402], ["O", 0.3098, 0.9002, 0.9117], ["O", 0.5848, 0.0133, 0.7709], ["O", 0.1519, 0.7149, 0.8623], ["O", 0.7403, 0.294, 0.793], ["O", 0.6664, 0.3394, 0.633], ["O", 0.1168, 0.768, 0.7716], ["O", 0.6586, 0.0854, 0.8288], ["O", 0.1535, 0.2463, 0.7237], ["N", 0.3142, 0.6562, 0.9582], ["O", 0.793, 0.6649, 0.7717], ["Al", 0.2554, 0.2489, 0.9372], ["La", 0.9061, 0.2302, 0.818], ["Al", 0.643, 0.7758, 0.8836], ["O", 0.3454, 0.9141, 0.7394], ["O", 0.6673, 0.8369, 0.6347], ["Al", 0.2721, 0.9471, 0.7718], ["O", 0.1764, 0.5032, 0.7502], ["O", 0.175, 0.3383, 0.9614], ["Al", 0.5806, 0.1293, 0.7983], ["O", 0.1746, 0.0028, 0.8661], ["O", 0.4987, 0.0164, 0.6344], ["Al", 0.0133, 0.3698, 0.6518], ["Al", 0.0751, 0.5778, 0.779], ["Al", 0.1644, 0.4192, 0.7158], ["La", 0.3307, 0.6556, 0.8429], ["La", 0.2077, 0.7866, 0.6967], ["N", 0.7879, 0.4446, 0.9114], ["O", 0.6463, 0.4734, 0.8107], ["Al", 0.8215, 0.483, 0.9498], ["Al", 0.1929, 0.3907, 0.779], ["O", 0.4142, 0.3084, 0.8511], ["Al", 0.8701, 0.8806, 0.7022], ["O", 0.3866, 0.7606, 0.8004], ["O", 0.0359, 0.2075, 0.7771], ["Al", 0.5281, 0.954, 0.7332], ["O", 0.1079, 0.1661, 0.9104], ["Al", 0.0059, 0.8425, 0.6471], ["N", 0.8352, 0.6877, 0.6369], ["Al", 0.6002, 0.0364, 0.8644], ["O", 0.8346, 0.1681, 0.9642], ["Al", 0.866, 0.3466, 0.8941], ["O", 0.9842, 0.9689, 0.9625], ["O", 0.2993, 0.4649, 0.8828], ["Al", 0.7478, 0.8026, 0.7606], ["Al", 0.5494, 0.8403, 0.7827], ["O", 0.6555, 0.827, 0.9672], ["Al", 0.9842, 0.5789, 0.8476], ["N", 0.5831, 0.3565, 0.6907], ["Al", 0.1336, 0.4742, 0.9462], ["La", 0.6862, 0.0336, 0.6698], ["O", 0.0409, 0.3864, 0.9126], ["Al", 0.3655, 0.222, 0.7753], ["O", 0.6823, 0.7402, 0.6894], ["O", 0.6307, 0.5956, 0.89], ["O", 0.7303, 0.1529, 0.8936], ["O", 0.9066, 0.5094, 0.7583], ["Al", 0.0004, 0.8132, 0.9486], ["La", 0.8206, 0.422, 0.7093], ["O", 0.1245, 0.4745, 0.8042], ["O", 0.4697, 0.0906, 0.8696], ["Al", 0.5432, 0.3633, 0.6537], ["Al", 0.7839, 0.4753, 0.7888], ["O", 0.9792, 0.677, 0.7148], ["Al", 0.126, 0.3193, 0.8875], ["O", 0.9505, 0.5792, 0.8104], ["O", 0.3225, 0.1706, 0.9622], ["N", 0.1753, 0.3546, 0.6389], ["O", 0.9909, 0.4875, 0.9645], ["O", 0.2, 0.0648, 0.763], ["Al", 0.0627, 0.0996, 0.7508], ["N", 0.0209, 0.3949, 0.6909], ["O", 0.7162, 0.8584, 0.7955], ["Al", 0.3564, 0.1181, 0.8455], ["O", 0.5473, 0.8498, 0.8645], ["Al", 0.0285, 0.04, 0.8762], ["O", 0.3431, 0.6676, 0.6361], ["O", 0.9434, 0.4042, 0.8591], ["N", 0.1614, 0.8292, 0.9642], ["O", 0.3444, 0.0519, 0.6868], ["Al", 0.3501, 0.0275, 0.6489], ["Al", 0.9562, 0.7293, 0.7502], ["La", 0.1343, 0.1573, 0.6756], ["O", 0.4823, 0.2315, 0.748], ["O", 0.3625, 0.1928, 0.6353], ["N", 0.3453, 0.3706, 0.7896], ["O", 0.9957, 0.7786, 0.91], ["Al", 0.6775, 0.6891, 0.6512], ["O", 0.3489, 0.5386, 0.6939], ["Al", 0.4699, 0.4298, 0.8196], ["O", 0.8622, 0.2023, 0.635], ["Al", 0.4511, 0.4367, 0.8812], ["La", 0.77, 0.7165, 0.827], ["N", 0.5768, 0.7847, 0.7446], ["La", 0.5212, 0.1794, 0.922], ["Al", 0.3141, 0.8361, 0.9466], ["O", 0.4735, 0.8427, 0.6972], ["O", 0.0452, 0.1981, 0.8583], ["O", 0.621, 0.1229, 0.7127], ["Al", 0.5048, 0.6808, 0.9488], ["O", 0.405, 0.3164, 0.9124], ["N", 0.9221, 0.9028, 0.741], ["Al", 0.4904, 0.1896, 0.7113], ["O", 0.492, 0.5214, 0.9634], ["O", 0.4792, 0.9844, 0.9626], ["Al", 0.3407, 0.5191, 0.6533], ["O", 0.6682, 0.3292, 0.9651], ["La", 0.8074, 0.0038, 0.9303], ["Al", 0.8122, 0.6187, 0.8968], ["O", 0.8859, 0.0413, 0.6887], ["N", 0.3884, 0.0928, 0.8042], ["O", 0.0239, 0.8948, 0.6837], ["N", 0.8366, 0.6529, 0.962], ["N", 0.8388, 0.9015, 0.8801], ["O", 0.0137, 0.0054, 0.6332], ["N", 0.5087, 0.5139, 0.6394], ["Al", 0.1629, 0.8474, 0.8873], ["O", 0.0027, 0.5077, 0.6339], ["O", 0.8678, 0.6329, 0.861], ["O", 0.5716, 0.7803, 0.9173]]}, "structure_after_r2scan": {"lattice_angstrom": [[9.228, 5.328, 0.0], [-9.228, 5.328, 0.0], [0.0, 0.0, 45.771]], "sites_fractional": [["Si", 0.0027, 0.5056, 0.5987], ["Si", 0.1728, 0.8374, 0.5996], ["Si", 0.0037, 0.0033, 0.5976], ["Si", 0.1703, 0.3381, 0.6003], ["Si", 0.336, 0.6691, 0.6003], ["Si", 0.34, 0.1752, 0.5977], ["Si", 0.503, 0.5039, 0.5993], ["Si", 0.6688, 0.8364, 0.5984], ["Si", 0.5045, 0.0051, 0.5979], ["Si", 0.6723, 0.3378, 0.5977], ["Si", 0.8344, 0.6684, 0.5993], ["Si", 0.8407, 0.175, 0.5987], ["C", 0.1715, 0.6711, 0.5857], ["C", 0.3377, 0.0059, 0.585], ["C", 0.1709, 0.1717, 0.5856], ["C", 0.3366, 0.5031, 0.5857], ["C", 0.5018, 0.8365, 0.5856], ["C", 0.5042, 0.3391, 0.5846], ["C", 0.668, 0.6693, 0.585], ["C", 0.836, 0.0044, 0.5856], ["C", 0.6717, 0.1697, 0.585], ["C", 0.8368, 0.5043, 0.5846], ["C", 0.0038, 0.8354, 0.585], ["C", 0.0052, 0.3386, 0.5849], ["Si", 0.1675, 0.6674, 0.5442], ["Si", 0.3336, 0.0007, 0.5437], ["Si", 0.1676, 0.1679, 0.5439], ["Si", 0.3337, 0.5003, 0.5442], ["Si", 0.4998, 0.8334, 0.544], ["Si", 0.5005, 0.3347, 0.5435], ["Si", 0.6665, 0.6666, 0.5438], ["Si", 0.8334, 0.0006, 0.5439], ["Si", 0.6678, 0.167, 0.5437], ["Si", 0.8341, 0.501, 0.5437], ["Si", 0.0006, 0.8329, 0.5439], ["Si", 0.0011, 0.3342, 0.5439], ["C", 0.1667, 0.5, 0.5301], ["C", 0.3333, 0.8333, 0.5301], ["C", 0.1667, 1.0, 0.5301], ["C", 0.3333, 0.3333, 0.5301], ["C", 0.5, 0.6667, 0.5301], ["C", 0.5, 0.1667, 0.5301], ["C", 0.6667, 0.5, 0.5301], ["C", 0.8333, 0.8333, 0.5301], ["C", 0.6667, 1.0, 0.5301], ["C", 0.8333, 0.3333, 0.5301], ["C", 0.0, 0.6667, 0.5301], ["C", 0.0, 0.1667, 0.5301], ["Si", 0.1667, 0.5, 0.4887], ["Si", 0.3333, 0.8333, 0.4887], ["Si", 0.1667, 1.0, 0.4887], ["Si", 0.3333, 0.3333, 0.4887], ["Si", 0.5, 0.6667, 0.4887], ["Si", 0.5, 0.1667, 0.4887], ["Si", 0.6667, 0.5, 0.4887], ["Si", 0.8333, 0.8333, 0.4887], ["Si", 0.6667, 1.0, 0.4887], ["Si", 0.8333, 0.3333, 0.4887], ["Si", 0.0, 0.6667, 0.4887], ["Si", 0.0, 0.1667, 0.4887], ["C", 0.1667, 0.6667, 0.4749], ["C", 0.3333, 0.0, 0.4749], ["C", 0.1667, 0.1667, 0.4749], ["C", 0.3333, 0.5, 0.4749], ["C", 0.5, 0.8333, 0.4749], ["C", 0.5, 0.3333, 0.4749], ["C", 0.6667, 0.6667, 0.4749], ["C", 0.8333, 0.0, 0.4749], ["C", 0.6667, 0.1667, 0.4749], ["C", 0.8333, 0.5, 0.4749], ["C", 0.0, 0.8333, 0.4749], ["C", 0.0, 0.3333, 0.4749], ["Si", 0.1667, 0.6667, 0.4337], ["Si", 0.3333, 0.0, 0.4337], ["Si", 0.1667, 0.1667, 0.4337], ["Si", 0.3333, 0.5, 0.4337], ["Si", 0.5, 0.8333, 0.4337], ["Si", 0.5, 0.3333, 0.4337], ["Si", 0.6667, 0.6667, 0.4337], ["Si", 0.8333, 0.0, 0.4337], ["Si", 0.6667, 0.1667, 0.4337], ["Si", 0.8333, 0.5, 0.4337], ["Si", 0.0, 0.8333, 0.4337], ["Si", 0.0, 0.3333, 0.4337], ["C", 1.0, 0.5, 0.4201], ["C", 0.1667, 0.8333, 0.4201], ["C", 0.0, 0.0, 0.4201], ["C", 0.1667, 0.3333, 0.4201], ["C", 0.3333, 0.6667, 0.4201], ["C", 0.3333, 0.1667, 0.4201], ["C", 0.5, 0.5, 0.4201], ["C", 0.6667, 0.8333, 0.4201], ["C", 0.5, 1.0, 0.4201], ["C", 0.6667, 0.3333, 0.4201], ["C", 0.8333, 0.6667, 0.4201], ["C", 0.8333, 0.1667, 0.4201], ["Si", 1.0, 0.5, 0.3787], ["Si", 0.1667, 0.8333, 0.3787], ["Si", 0.0, 0.0, 0.3787], ["Si", 0.1667, 0.3333, 0.3787], ["Si", 0.3333, 0.6667, 0.3787], ["Si", 0.3333, 0.1667, 0.3787], ["Si", 0.5, 0.5, 0.3787], ["Si", 0.6667, 0.8333, 0.3787], ["Si", 0.5, 1.0, 0.3787], ["Si", 0.6667, 0.3333, 0.3787], ["Si", 0.8333, 0.6667, 0.3787], ["Si", 0.8333, 0.1667, 0.3787], ["C", 0.1667, 0.6667, 0.3649], ["C", 0.3333, 0.0, 0.3649], ["C", 0.1667, 0.1667, 0.3649], ["C", 0.3333, 0.5, 0.3649], ["C", 0.5, 0.8333, 0.3649], ["C", 0.5, 0.3333, 0.3649], ["C", 0.6667, 0.6667, 0.3649], ["C", 0.8333, 0.0, 0.3649], ["C", 0.6667, 0.1667, 0.3649], ["C", 0.8333, 0.5, 0.3649], ["C", 0.0, 0.8333, 0.3649], ["C", 0.0, 0.3333, 0.3649], ["H", 0.1667, 0.6667, 0.3415], ["H", 0.3333, 0.0, 0.3415], ["H", 0.1667, 0.1667, 0.3415], ["H", 0.3333, 0.5, 0.3415], ["H", 0.5, 0.8333, 0.3415], ["H", 0.5, 0.3333, 0.3415], ["H", 0.6667, 0.6667, 0.3415], ["H", 0.8333, 0.0, 0.3415], ["H", 0.6667, 0.1667, 0.3415], ["H", 0.8333, 0.5, 0.3415], ["H", 0.0, 0.8333, 0.3415], ["H", 0.0, 0.3333, 0.3415], ["Si", 0.9953, 0.4959, 0.0017], ["Si", 0.1619, 0.8303, 0.0006], ["Si", 0.9928, 0.9889, 0.9991], ["Si", 0.1657, 0.3283, 0.9998], ["Si", 0.3231, 0.6592, 0.9992], ["Si", 0.3288, 0.1622, 0.9985], ["Si", 0.4975, 0.5001, 0.9991], ["Si", 0.6627, 0.8291, 0.0026], ["Si", 0.4942, 0.9945, 0.9992], ["Si", 0.6601, 0.3256, 0.0009], ["Si", 0.8281, 0.6601, 0.9992], ["Si", 0.83, 0.164, 0.9994], ["C", 0.1618, 0.6622, 0.0142], ["C", 0.3313, 0.999, 0.0135], ["C", 0.1612, 0.1603, 0.0121], ["C", 0.3289, 0.4958, 0.0133], ["C", 0.4921, 0.8274, 0.0135], ["C", 0.4948, 0.3306, 0.0126], ["C", 0.6638, 0.6622, 0.0143], ["C", 0.8314, 0.9978, 0.0135], ["C", 0.6616, 0.1601, 0.0134], ["C", 0.828, 0.4933, 0.0141], ["C", 0.9945, 0.8277, 0.0143], ["C", 0.9996, 0.3302, 0.0132], ["Si", 0.1662, 0.6659, 0.0552], ["Si", 0.3334, 0.0005, 0.0547], ["Si", 0.1656, 0.1652, 0.0544], ["Si", 0.3326, 0.4996, 0.0548], ["Si", 0.4976, 0.832, 0.0549], ["Si", 0.4989, 0.3329, 0.0545], ["Si", 0.6665, 0.6654, 0.0551], ["Si", 0.8335, 0.9998, 0.0549], ["Si", 0.6653, 0.1649, 0.0548], ["Si", 0.8325, 0.4992, 0.0552], ["Si", 0.9986, 0.8323, 0.055], ["Si", 0.0004, 0.3328, 0.0549], ["C", 0.1667, 0.5, 0.0686], ["C", 0.3333, 0.8333, 0.0686], ["C", 0.1667, 1.0, 0.0686], ["C", 0.3333, 0.3333, 0.0686], ["C", 0.5, 0.6667, 0.0686], ["C", 0.5, 0.1667, 0.0686], ["C", 0.6667, 0.5, 0.0686], ["C", 0.8333, 0.8333, 0.0686], ["C", 0.6667, 1.0, 0.0686], ["C", 0.8333, 0.3333, 0.0686], ["C", 0.0, 0.6667, 0.0686], ["C", 0.0, 0.1667, 0.0686], ["Si", 0.1667, 0.5, 0.11], ["Si", 0.3333, 0.8333, 0.11], ["Si", 0.1667, 1.0, 0.11], ["Si", 0.3333, 0.3333, 0.11], ["Si", 0.5, 0.6667, 0.11], ["Si", 0.5, 0.1667, 0.11], ["Si", 0.6667, 0.5, 0.11], ["Si", 0.8333, 0.8333, 0.11], ["Si", 0.6667, 1.0, 0.11], ["Si", 0.8333, 0.3333, 0.11], ["Si", 0.0, 0.6667, 0.11], ["Si", 0.0, 0.1667, 0.11], ["C", 0.1667, 0.6667, 0.1238], ["C", 0.3333, 0.0, 0.1238], ["C", 0.1667, 0.1667, 0.1238], ["C", 0.3333, 0.5, 0.1238], ["C", 0.5, 0.8333, 0.1238], ["C", 0.5, 0.3333, 0.1238], ["C", 0.6667, 0.6667, 0.1238], ["C", 0.8333, 0.0, 0.1238], ["C", 0.6667, 0.1667, 0.1238], ["C", 0.8333, 0.5, 0.1238], ["C", 0.0, 0.8333, 0.1238], ["C", 0.0, 0.3333, 0.1238], ["Si", 0.1667, 0.6667, 0.165], ["Si", 0.3333, 0.0, 0.165], ["Si", 0.1667, 0.1667, 0.165], ["Si", 0.3333, 0.5, 0.165], ["Si", 0.5, 0.8333, 0.165], ["Si", 0.5, 0.3333, 0.165], ["Si", 0.6667, 0.6667, 0.165], ["Si", 0.8333, 0.0, 0.165], ["Si", 0.6667, 0.1667, 0.165], ["Si", 0.8333, 0.5, 0.165], ["Si", 0.0, 0.8333, 0.165], ["Si", 0.0, 0.3333, 0.165], ["C", 1.0, 0.5, 0.1787], ["C", 0.1667, 0.8333, 0.1787], ["C", 0.0, 0.0, 0.1787], ["C", 0.1667, 0.3333, 0.1787], ["C", 0.3333, 0.6667, 0.1787], ["C", 0.3333, 0.1667, 0.1787], ["C", 0.5, 0.5, 0.1787], ["C", 0.6667, 0.8333, 0.1787], ["C", 0.5, 1.0, 0.1787], ["C", 0.6667, 0.3333, 0.1787], ["C", 0.8333, 0.6667, 0.1787], ["C", 0.8333, 0.1667, 0.1787], ["Si", 1.0, 0.5, 0.22], ["Si", 0.1667, 0.8333, 0.22], ["Si", 0.0, 0.0, 0.22], ["Si", 0.1667, 0.3333, 0.22], ["Si", 0.3333, 0.6667, 0.22], ["Si", 0.3333, 0.1667, 0.22], ["Si", 0.5, 0.5, 0.22], ["Si", 0.6667, 0.8333, 0.22], ["Si", 0.5, 1.0, 0.22], ["Si", 0.6667, 0.3333, 0.22], ["Si", 0.8333, 0.6667, 0.22], ["Si", 0.8333, 0.1667, 0.22], ["C", 0.1667, 0.6667, 0.2338], ["C", 0.3333, 0.0, 0.2338], ["C", 0.1667, 0.1667, 0.2338], ["C", 0.3333, 0.5, 0.2338], ["C", 0.5, 0.8333, 0.2338], ["C", 0.5, 0.3333, 0.2338], ["C", 0.6667, 0.6667, 0.2338], ["C", 0.8333, 0.0, 0.2338], ["C", 0.6667, 0.1667, 0.2338], ["C", 0.8333, 0.5, 0.2338], ["C", 0.0, 0.8333, 0.2338], ["C", 0.0, 0.3333, 0.2338], ["H", 0.1667, 0.6667, 0.2572], ["H", 0.3333, 0.0, 0.2572], ["H", 0.1667, 0.1667, 0.2572], ["H", 0.3333, 0.5, 0.2572], ["H", 0.5, 0.8333, 0.2572], ["H", 0.5, 0.3333, 0.2572], ["H", 0.6667, 0.6667, 0.2572], ["H", 0.8333, 0.0, 0.2572], ["H", 0.6667, 0.1667, 0.2572], ["H", 0.8333, 0.5, 0.2572], ["H", 0.0, 0.8333, 0.2572], ["H", 0.0, 0.3333, 0.2572], ["N", 0.1801, 0.8566, 0.6375], ["Al", 0.5061, 0.6848, 0.7085], ["O", 0.4898, 0.5488, 0.8411], ["O", 0.309, 0.8874, 0.9114], ["O", 0.574, 0.9901, 0.7705], ["O", 0.1493, 0.7006, 0.8624], ["O", 0.7313, 0.2751, 0.7908], ["O", 0.6652, 0.3359, 0.6326], ["O", 0.1118, 0.7474, 0.773], ["O", 0.6578, 0.0735, 0.8285], ["O", 0.1449, 0.2273, 0.7244], ["N", 0.311, 0.6517, 0.9588], ["O", 0.7853, 0.6412, 0.7727], ["Al", 0.2621, 0.251, 0.9371], ["La", 0.9036, 0.2234, 0.8185], ["Al", 0.6475, 0.7729, 0.8861], ["O", 0.3354, 0.8912, 0.7389], ["O", 0.6644, 0.8281, 0.6346], ["Al", 0.2664, 0.9248, 0.7721], ["O", 0.1661, 0.4805, 0.7507], ["O", 0.1762, 0.3365, 0.9614], ["Al", 0.5751, 0.1099, 0.7977], ["O", 0.1704, 0.9867, 0.8664], ["O", 0.4962, 0.0098, 0.6343], ["Al", 0.0086, 0.3596, 0.6514], ["Al", 0.0727, 0.5581, 0.7797], ["Al", 0.1577, 0.4018, 0.7161], ["La", 0.3289, 0.6448, 0.8438], ["La", 0.1997, 0.7739, 0.6954], ["N", 0.7865, 0.4398, 0.911], ["O", 0.6383, 0.4504, 0.8121], ["Al", 0.8189, 0.4792, 0.9496], ["Al", 0.1872, 0.3683, 0.7791], ["O", 0.4025, 0.2831, 0.8511], ["Al", 0.8641, 0.8615, 0.7028], ["O", 0.3791, 0.7397, 0.8004], ["O", 0.0281, 0.1852, 0.778], ["Al", 0.5184, 0.9324, 0.7328], ["O", 0.1128, 0.161, 0.9111], ["Al", 0.0026, 0.8354, 0.6468], ["N", 0.833, 0.6814, 0.6365], ["Al", 0.6008, 0.0236, 0.8643], ["O", 0.8344, 0.169, 0.9643], ["Al", 0.862, 0.3372, 0.8948], ["O", 0.9825, 0.9638, 0.9628], ["O", 0.293, 0.4542, 0.8837], ["Al", 0.7392, 0.7778, 0.7611], ["Al", 0.5405, 0.8176, 0.7821], ["O", 0.652, 0.822, 0.9673], ["Al", 0.9802, 0.5658, 0.8481], ["N", 0.5834, 0.341, 0.6904], ["Al", 0.1307, 0.4691, 0.9463], ["La", 0.6792, 0.017, 0.6697], ["O", 0.036, 0.3761, 0.9131], ["Al", 0.3581, 0.1987, 0.7742], ["O", 0.6774, 0.7222, 0.6893], ["O", 0.6315, 0.5922, 0.8881], ["O", 0.7262, 0.1433, 0.8939], ["O", 0.9047, 0.4969, 0.7587], ["Al", 0.0001, 0.8088, 0.9485], ["La", 0.8156, 0.4022, 0.7105], ["O", 0.1254, 0.4557, 0.8047], ["O", 0.4651, 0.0701, 0.869], ["Al", 0.5406, 0.3541, 0.6536], ["Al", 0.7778, 0.4582, 0.7893], ["O", 0.975, 0.6611, 0.715], ["Al", 0.1206, 0.308, 0.888], ["O", 0.9453, 0.5497, 0.8109], ["O", 0.3257, 0.171, 0.9622], ["N", 0.171, 0.3457, 0.6386], ["O", 0.9893, 0.4849, 0.9644], ["O", 0.1915, 0.0408, 0.7629], ["Al", 0.054, 0.0771, 0.7514], ["N", 0.0148, 0.3756, 0.6908], ["O", 0.7058, 0.8346, 0.7957], ["Al", 0.3502, 0.0965, 0.8452], ["O", 0.5577, 0.8378, 0.863], ["Al", 0.0303, 0.0303, 0.8779], ["O", 0.3407, 0.6589, 0.6361], ["O", 0.9398, 0.392, 0.86], ["N", 0.1624, 0.8289, 0.9642], ["O", 0.3406, 0.0398, 0.6864], ["Al", 0.3471, 0.02, 0.6485], ["Al", 0.9506, 0.705, 0.7513], ["La", 0.1235, 0.1463, 0.6756], ["O", 0.4735, 0.2098, 0.7469], ["O", 0.3609, 0.1862, 0.6352], ["N", 0.34, 0.3474, 0.7881], ["O", 0.9985, 0.7656, 0.9103], ["Al", 0.6741, 0.6792, 0.6508], ["O", 0.3409, 0.521, 0.6939], ["Al", 0.4567, 0.3979, 0.8191], ["O", 0.8567, 0.1929, 0.635], ["Al", 0.4467, 0.4294, 0.8787], ["La", 0.7436, 0.6897, 0.8287], ["N", 0.5695, 0.761, 0.7447], ["La", 0.519, 0.1733, 0.9216], ["Al", 0.3133, 0.8311, 0.9468], ["O", 0.4693, 0.8237, 0.6973], ["O", 0.0392, 0.1836, 0.8593], ["O", 0.613, 0.102, 0.7126], ["Al", 0.5005, 0.6762, 0.9491], ["O", 0.4093, 0.3146, 0.9116], ["N", 0.914, 0.8796, 0.7418], ["Al", 0.4856, 0.1727, 0.7104], ["O", 0.4904, 0.5181, 0.9636], ["O", 0.4782, 0.9818, 0.9627], ["Al", 0.3362, 0.5088, 0.6531], ["O", 0.6666, 0.3265, 0.965], ["La", 0.8084, 0.0008, 0.9318], ["Al", 0.814, 0.616, 0.8965], ["O", 0.876, 0.0217, 0.6898], ["N", 0.3819, 0.071, 0.8038], ["O", 0.0195, 0.8825, 0.6837], ["N", 0.8367, 0.6497, 0.962], ["N", 0.8427, 0.8935, 0.885], ["O", 0.0092, 0.998, 0.6332], ["N", 0.5054, 0.5048, 0.6392], ["Al", 0.1613, 0.8336, 0.8875], ["O", 0.0017, 0.5005, 0.6341], ["O", 0.8702, 0.6294, 0.8605], ["O", 0.562, 0.7747, 0.9176]]}, "definitions": "The barrier for holes is the channel's valence edge less the insulator's, and that for electrons is the insulator's conduction edge less the channel's. By our own rule, the glass's valence edge passes over one filled level for every 20 anions, which in oxides usually puts it 0.2 to 0.7 eV under the highest, and with nitrogen can put it further. Its conduction edge passes over up to as many empty levels that are spread over fewer than ten atoms.", "run_times": ["r²SCAN and HSE06 on the channel's crystal (8 atoms): 8 s on 16 vCPUs (Intel Xeon).", "melt, quench and vibrations of the glass with PET-MAD, 6 runs (118 atoms): 2,097 to 2,229 s each on 4 vCPUs (AMD EPYC).", "r²SCAN relaxation of the glass in the DFT code, 6 runs (118 atoms): 132 to 334 s each on 16 vCPUs (Intel Xeon).", "levels of the glass in the DFT code, once with HSE06 and twice with dielectric-dependent PBE0, 6 runs (118 atoms): 230 to 458 s each on 16 vCPUs (AMD EPYC, Intel Xeon).", "melt and quench of the insulator on the channel with PET-MAD, 10 runs (290 atoms): 1,246 to 1,820 s each on 16 vCPUs (AMD EPYC).", "r²SCAN relaxation of the stack in the DFT code, 10 runs (386 atoms): 142 to 426 s each on 16 vCPUs (AMD EPYC, Intel Xeon)."]}